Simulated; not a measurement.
{"formula": "UAl3", "space_group": "Pm-3m", "property": "relaxed structure and ground state", "method": {"name": "rVV10", "program": "VASP 6.6.1", "in_general": "The crystal is relaxed with density functional theory in VASP, a plane-wave PAW code, using rVV10, a nonlocal van der Waals functional, with spin. DFT starts from a learned potential's guess (PET-MAD or PET-OMat) where that lies near the starting structure, and from the starting structure too where the guess goes far. A few collinear magnetic orders are tried wherever a moment survives, and the relaxation keeps the starting symmetry unless such an order lowers it. All this is at 0 K, for perfectly ordered crystals, without zero-point energy, spin–orbit coupling or a Hubbard U. VASP gives the energies, forces and stresses, and our own optimiser moves the atoms and the cell, with the stress corrected for the finite cutoff.", "caveats": ["The moments on uranium are the spins alone, without the orbital moment, which opposes the spin and is usually as large or larger. The real moments on uranium, and their order, may be quite different, and in many such metals they vanish.", "Spin–orbit coupling, which is left out, splits the 5f bands of uranium, and DFT can miss strong correlation in them, so the real states at the Fermi level may be quite different.", "A partly filled f shell can have several states, which VASP didn't search, so this one may not be the lowest. We haven't tested this functional against measurements on such crystals."]}, "notes": ["The moments on uranium are the spins alone, without the orbital moment, which opposes the spin and is usually as large or larger. The real moments on uranium, and their order, may be quite different, and in many such metals they vanish.", "Uranium has no stable isotope, so this crystal is radioactive.", "A partly filled f shell can have several states, which VASP didn't search, so this one may not be the lowest. We haven't tested this functional against measurements on such crystals."], "caution": "Some of these results are doubtful; see the notes after them.", "structure": {"cell": {"a": 4.287}, "sites": [["U", "1a", 0, 0, 0], ["Al", "3c", 0, 0.5, 0.5]], "relaxed_in": "rVV10", "starting_structure": "a calculated one from the Materials Project", "before_relaxation": {"space_group": "Pm-3m", "cell": {"a": 4.28}, "sites": [["U", "1a", 0, 0, 0], ["Al", "3c", 0, 0.5, 0.5]]}}, "values": {"volume_Å3_per_atom": 19.69, "density_g_per_cm3": 6.72, "formation_energy_eV_per_atom": -0.24, "band_gap_eV": 0.0, "magnetic_order": "antiferromagnetic", "net_spin_moment_μB_per_formula_unit": 0.0, "largest_atomic_spin_moment_μB": 2.05}, "notes_on_the_results": {"notes": ["Relaxed UAl₃: space group Pm-3m, 4 atoms in the primitive cell, 19.69 Å³ per atom, 6.72 g/cm³", "Neighbours: U has 12 Al at 3.03 Å [cuboctahedron]. Al has 4 U at 3.03 Å and 8 Al at 3.03 Å [cuboctahedron].", "Formation energy: −0.240 eV per atom, from α-U (space group Cmcm) and fcc Al (space group Fm-3m).", "Magnetism: antiferromagnetic, with no net moment. Spins are opposed in all of the U–U pairs at 4.29 Å and in none at 6.06 Å. The spins form alternating (111) layers, 2.5 Å apart. The moments within atomic spheres, whose radii are about 0.4 of each atom's shortest bond and so grow with it, are U ±2.05 μB.", "This is the lowest state found from five collinear starts. On the structure relaxed from parallel spins, rougher runs with fewer k-points give the states these energies in meV per U, by the share of U–U pairs that are opposed: this order (all at 4.29 Å), −114; 2/3 at 4.29 Å, −45; 1/3 at 4.29 Å, −9.4; parallel, 0. With the full k-points, and relaxed only where that promised a gain, this state lies 123 meV per U below parallel spins. Relaxing this order promised next to no gain, so its structure is the one to which the parallel start relaxed. The list leaves out the state without moments, which lies at +175.", "The fillings of the 5f orbitals in these states weren't compared, so some of the difference between them may not be a coupling of the spins. A test from parallel spins can end in the filling that they have here, and so can't rule that out.", "Band gap (rVV10): none, so it is a metal. The density of states at the Fermi level, averaged over about 0.1 eV, is 0.96 per eV per atom. Spin–orbit coupling, which is left out, splits the 5f bands of uranium, and DFT can miss strong correlation in them, so the real states at the Fermi level may be quite different."]}, "run_times": {"this_calculation": ["VASP, rVV10 single point, 8 runs: from 11 s (4 atoms, 500 k-points, light settings) to 2.3 min (8 atoms, 216 k-points, spin-polarised, light settings) on 16 vCPUs, summing to 6.6 min.", "The learned potential PET-OMat, finite-difference Hessian to precondition DFT's relaxation, 2 runs (4 atoms): 6 to 13 s each on 4 vCPUs.", "VASP, rVV10 relaxation, 2 runs (4 atoms, spin-polarised, 3 steps): 57 s (256 k-points) and 1.8 min (1,372 k-points) on 16 vCPUs (AMD EPYC).", "VASP, rVV10 single point with band energies (8 atoms, 7×7×7 k-mesh, bands at 47 k-points, spin-polarised): 82 s on 16 vCPUs (AMD EPYC).", "Together these used 2.9 vCPU-hours."]}}